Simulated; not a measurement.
{"formula": "La6Ti2O5S8", "space_group": "P2_1/m", "property": "Bader charges", "method": {"name": "r²SCAN, with Bader's analysis of the density", "program": "our DFT code", "known_error": "In our tests on over 100 crystals, our DFT code's and VASP's mean charges of an element differed by 0.01 e in the median, and by about 0.3 e at most, in perchlorates, where our DFT code's match a calculation with all the electrons."}, "notes": ["Sites are numbered by element in the order of the structure's list, and are given only where an element's atoms differ by 0.05 e or more.", "A Bader charge is not an oxidation state: in a salt it's usually smaller, and in an alloy it also counts how the atoms share the space.", "Our own script averages the atoms' charges, and gives any maximum of the density on a bond between two like atoms of a non-metal or metalloid to those atoms.", "The remaining notes are on the crystal's structure and ground state.", "The gap in r²SCAN is typically 20 to 30% too narrow, by our tests."], "structure": {"cell": {"a": 12.765, "b": 4.011, "c": 16.493, "beta": 97.1}, "sites": [["La", "2e", 0, 0.25, 0.1198], ["La", "2e", 0.0679, 0.25, 0.3828], ["La", "2e", 0.3958, 0.25, 0.3735], ["La", "2e", 0.6146, 0.25, 0.1026], ["La", "2e", 0.6804, 0.25, 0.8516], ["La", "2e", 0.7297, 0.25, 0.3975], ["Ti", "2e", 0.156, 0.25, 0.732], ["Ti", "2e", 0.442, 0.25, 0.7268], ["O", "2e", 0.2886, 0.25, 0.6927], ["O", "2e", 0.4541, 0.25, 0.8387], ["O", "2e", 0.5666, 0.25, 0.2817], ["O", "2e", 0.5836, 0.25, 0.7136], ["O", "2e", 0.8475, 0.25, 0.283], ["S", "2e", 0.0878, 0.25, 0.5681], ["S", "2e", 0.1969, 0.25, 0.8725], ["S", "2e", 0.2252, 0.25, 0.2312], ["S", "2e", 0.392, 0.25, 0.0348], ["S", "2e", 0.4308, 0.25, 0.5618], ["S", "2e", 0.7642, 0.25, 0.5761], ["S", "2e", 0.8872, 0.25, 0.9541], ["S", "2e", 0.9723, 0.25, 0.7452]], "relaxed_in": "r²SCAN", "starting_structure": "a calculated one from the Materials Project"}, "values": {"mean_charges_e": {"La": 2.0, "Ti": 2.18, "O": -1.28, "S": -1.24}, "charges_of_unlike_sites_e": {"La1": 1.93, "La2": 1.95, "La3": 2.04, "La4": 2.07, "La5": 1.96, "La6": 2.03, "Ti1": 2.11, "Ti2": 2.26, "S1": -1.29, "S2": -1.16, "S3": -1.21, "S4": -1.29, "S5": -1.28, "S6": -1.3, "S7": -1.24, "S8": -1.19}, "mean_basin_volumes_Å3": {"La": 19.9, "Ti": 7.5, "O": 13.2, "S": 27.3}}, "ground_state": {"method": "r²SCAN", "program": "our DFT code", "energy_above_hull_meV_per_atom": 3, "magnetic_order": "none"}, "run_times": {"this_property": ["Our DFT code, r²SCAN single point with Bader charges (42 atoms, 48 k-points): 28 s on 16 vCPUs (AMD EPYC)."]}}